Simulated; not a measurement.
{"formula": "Ti2AlN", "space_group": "R3m", "property": "electric field gradients and quadrupole couplings", "method": {"name": "r²SCAN", "program": "dft", "known_error": "In our tests on 74 crystals, 83 quadrupole couplings of various elements lay typically 10% from the measured ones, and within 25% four times in five, though small ones can be far off."}, "notes": ["The gradients are for atoms at rest. Vzz is the tensor's principal value of largest size. A coupling is the size of eQVzz/h, for the isotope's tabulated quadrupole moment Q (Stone, IAEA, INDC(NDS)-0833, 2021). A site's number counts its element's sites in the structure's order."], "caution": "Some of these results are doubtful; see the notes after them.", "values": {"sites": {"Ti1": {"Vzz_1e21_V_per_m2": 1.33, "asymmetry": 0.0, "isotope": "49Ti", "quadrupole_coupling_size_MHz": 7.95, "highest_NQR_line_MHz": 1.7}, "Ti2": {"Vzz_1e21_V_per_m2": 1.06, "asymmetry": 0.0, "isotope": "49Ti", "quadrupole_coupling_size_MHz": 6.3, "highest_NQR_line_MHz": 1.35}, "Al": {"Vzz_1e21_V_per_m2": -3.88, "asymmetry": 0.0, "Vzz_axis": "along c", "isotope": "27Al", "quadrupole_coupling_size_MHz": 13.7, "highest_NQR_line_MHz": 4.12}, "N": {"Vzz_1e21_V_per_m2": 0.35, "asymmetry": 0.0, "isotope": "14N", "quadrupole_coupling_size_MHz": 0.172, "highest_NQR_line_MHz": 0.129}}}, "structure": {"cell": {"a": 2.968, "c": 20.575}, "sites": [["Ti", "3a", 0, 0, 0], ["Ti", "3a", 0, 0, 0.2196], ["Al", "3a", 0, 0, 0.4425], ["N", "3a", 0, 0, 0.6105]], "relaxed_in": "r²SCAN", "starting_structure": "a calculated one from the Alexandria database"}, "ground_state": {"method": "r²SCAN", "program": "dft", "energy_above_hull_meV_per_atom": 25, "magnetic_order": "none"}, "notes_on_the_results": {"notes": ["By Löwdin's projections, Al's p orbital along the axis of Vzz holds 1.04 electrons, and the two across it 0.70 each on average. These counts move charge from anions to cations, so they compare only between sites with like neighbours, and to about 0.03 electron. In our tests such counts followed large changes of a gradient, but not always those of about 10%.", "At Ti1, Ti2 and N, a coarser mesh of k-points may change the gradient by up to a quarter, or by 0.04 × 10²¹ V/m² where it is small.", "The remaining notes are on the crystal's structure and ground state.", "The crystal lies 25 meV per atom above another structure of this formula, one from the Materials Project in space group P6_3/mmc."]}, "run_times": {"this_property": ["r²SCAN single point with electric field gradients (4 atoms, 21,600 k-points): 20 s on 16 vCPUs (AMD EPYC).", "r²SCAN single point with electric field gradients (4 atoms, 7,744 k-points): 23 s on 4 vCPUs (AMD EPYC).", "r²SCAN single point (4 atoms, 5,324 k-points): 17 s on 4 vCPUs (AMD EPYC).", "Together these used 8.0 vCPU-minutes."]}}